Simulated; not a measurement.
{"formula": "ZnAl2O4", "space_group": "Fd-3m", "property": "the optical frequencies, with the atoms that move in each", "method": {"name": "lattice dynamics at Γ, starting from the crystal as relaxed in optB88-vdW", "program": "VASP 6.6.1", "run_in": "optB88-vdW", "as_run": ["VASP calculated the vibrations at Γ from displacements in optB88-vdW, for the relaxed crystal."], "in_general": "The harmonic frequencies at the zone centre of the primitive cell are calculated in the ground state's own method and magnetic order, for a metal or an insulator. They leave out the longitudinal shift, anharmonicity and the rest of the zone, so they can't show that a crystal is stable. Against 15 or more crystals' measurements, r²SCAN's and HSE06's highest frequency was typically 2 or 3% off, more if soft. Our DFT code gives the force constants, or VASP the forces on displaced atoms, from which our own scripts take them. The scripts impose the crystal's symmetry and the acoustic sum rule, and find the modes."}, "notes": ["VASP calculated the vibrations at Γ from displacements in optB88-vdW, for the relaxed crystal."], "values": {"lowest_optical_vibration_at_Γ_in_cm⁻¹": 188, "highest_vibration_at_Γ_without_the_longitudinal_shift_in_cm⁻¹": 752}, "structure": {"origin_choice": 2, "cell": {"a": 8.144}, "sites": [["Zn", "8a", 0.125, 0.125, 0.125], ["Al", "16d", 0.5, 0.5, 0.5], ["O", "32e", 0.2643, 0.2643, 0.2643]], "relaxed_in": "optB88-vdW", "starting_structure": "a measured one from the Crystallography Open Database"}, "notes_on_the_results": {"notes": ["Optical vibrations at Γ in cm⁻¹, each with the element that has the largest share of its kinetic energy: 188 (×3, 94% Zn), 213 (×3, 56% Zn), 247 (×3, 80% Al), 351 (×3, 100% O), 384 (×2, 100% Al), 410 (×2, 100% O), 457 (×3, 80% O), 469 (×3, 61% Al), 488 (×3, 95% O), 531 (×3, 52% O), 585 (×2, 100% O), 636 (×3, 99% O), 637 (×3, 55% O), 652 (100% Al), 743 (100% O), 752 (100% O). In a polar crystal these are the transverse frequencies.", "Each element's frequency in cm⁻¹, if one of its atoms moved in every primitive cell, all in step, with the other atoms held, as a root mean square over sites and directions: Zn 219, Al 441 and O 513. The root mean square of all the frequencies at Γ, with the three acoustic ones as zero, is 461 cm⁻¹."]}, "run_times": {"this_calculation": ["VASP, optB88-vdW forces in one displaced cell for Γ phonons, 4 runs (14 atoms, 4×4×4 k-mesh): 64 s to 3.6 min each on 16 vCPUs (AMD EPYC), summing to 9.6 min."]}}